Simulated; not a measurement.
{"material": "amorphous Ge₃₇Sb₂₉Se₂₆S₈", "family": "selector and phase-change alloys", "design": {"base": "Ge", "second": "S", "second_percent": 8, "third": "Sb", "third_percent": 29, "fourth": "Se", "fourth_percent": 26}, "nominal_atomic_percent": {"Ge": 37.0, "S": 8.0, "Sb": 29.0, "Se": 26.0}, "method": "One cell of this glass, which learned potentials quenched from the melt and DFT then relaxed. One cell's values scatter about the glass's. The melts were cooled under a load, which was chosen to bring six trial glasses near their measured densities. So fast a quench leaves more disorder than a real glass has, and the composition may really crystallise or unmix. The cells were relaxed in r²SCAN+rVV10 at one k-point, without spin, first by VASP and then more tightly by our DFT code, which moved this cell's atoms by up to 0.40 Å. The density, the neighbours, the spectrum and HSE06's levels are our DFT code's, of the cells as it left them. The moduli, the formation energy and any dielectric constant are VASP's, of the cells as VASP had left them. A cell counts as relaxed if no force is over 0.15 eV/Å. A learned potential proposes how the ions follow a strain or a field, and directions in which it slides are pinned. That can leave one cell's modulus a fifth too high. The moduli are Voigt's averages, an upper bound. Neighbours are counted within 0.4 Å of the sum of their covalent radii but not across four-membered rings, and their means are over the atoms. The mean bond length averages each kind of bond's median. The formation energy is from the elements' crystals and molecules, whose runs had their own cutoff and k-meshes, with no correction. The electrons' responses are plain r²SCAN's. The spectrum is our DFT code's, of independent electrons on a 2×2×2 mesh, with the empty bands raised by HSE06's shift. Tauc's line is fitted where α is 100,000 to 400,000 per cm. The index is at 1550 nm, from that spectrum alone. The index leaves out the defects' absorption, below the Tauc gap or under 0.25 eV in r²SCAN. A nearly gapless cell's index can be a fifth from the others'. In plain r²SCAN this cell's gap is 0.54 eV at Γ, but 0.21 eV on the spectrum's mesh, so a gap at Γ overstates its band gap.", "check_against_measurements": {"summary": "Against measurements on chalcogenide films and glasses, this method's mean error, and its root-mean-square error in a change, were: density 3% low and 4% (32 cases, and 1 with no value); Young's modulus 14% low and 20% (32 cases); index 7% high and 11% (18 cases); dielectric constant κ 4% high and 24% (8 cases, and 2 with no value); Tauc gap 22% low and 29% (27 cases). Over amorphous materials of all sorts, they were 1% high and 2% for 50 bond lengths, and 1% high and 13% for 53 coordination numbers. Between like materials the Tauc gap did no better than predicting no change. There were too few cases to judge dielectric constant κ. No formation energy or thermal conductivity was compared. The check didn't have our DFT code's relaxation, spectra and levels, so the errors with those are untested.", "properties": {"density": {"bar": "met", "least_change_taken_as_resolved": "10%"}, "Young's modulus": {"bar": "missed, with an error in a change of 20%, against a bar of 13% and 44% for predicting no change", "least_change_taken_as_resolved": "22%"}, "refractive index": {"bar": "missed, with an error in a change of 11%, against a bar of 3.5% and 22% for predicting no change", "least_change_taken_as_resolved": "13%"}, "mean bond length": {"bar": "missed, with an error in a change of 2.7% among films, against a bar of 2% and 22% for predicting no change", "least_change_taken_as_resolved": "4%"}, "mean coordination number": {"bar": "missed, with an error in a change of 13% (15% among films), against a bar of 10% and 69% for predicting no change", "least_change_taken_as_resolved": "17%"}}, "failed": {"Tauc gap, between like materials": "an error in a change of 29%, against a bar of 9% and 24% for predicting no change"}}, "atoms_in_the_cell": {"Ge": 36, "S": 8, "Sb": 28, "Se": 25}, "density_g_per_cm3": 5.179, "youngs_modulus_gpa": null, "mean_coordination": 3.155, "mean_bond_length_angstrom": 2.58, "formation_energy_ev_per_atom": -0.033, "refractive_index": 4.065, "tauc_gap_ev": 0.478, "bulk_modulus_gpa": null, "shear_modulus_gpa": null, "hse06_gap_between_levels_at_gamma_ev": 0.767, "failures": ["It gave no response to a field. As VASP had left it, its Born charges missed their sum rule by over 0.1 e an atom, as a stalled run's can, and it is left out."], "structure_from_the_learned_potential": {"cubic_cell_side_angstrom": 13.796, "positions_angstrom": {"Ge": [[9.375, 1.991, 4.44], [13.11, 13.461, 0.038], [1.888, 7.133, 7.695], [0.647, 2.93, 0.307], [11.917, 7.693, 11.801], [4.469, 2.561, 5.667], [10.315, 5.874, 8.718], [8.06, 6.147, 9.798], [8.19, 7.032, 5.208], [11.43, 0.931, 1.396], [9.974, 13.475, 9.332], [6.845, 7.576, 3.181], [4.791, 0.331, 4.683], [12.97, 0.442, 8.674], [5.562, 9.41, 10.437], [5.549, 12.224, 11.686], [1.829, 2.395, 7.556], [6.864, 9.997, 0.514], [3.561, 8.878, 13.533], [4.101, 6.253, 6.605], [13.371, 9.017, 10.372], [9.497, 2.87, 10.924], [2.783, 0.123, 7.973], [11.866, 7.303, 7.319], [7.377, 8.576, 7.05], [8.391, 7.245, 11.981], [5.902, 4.023, 4.344], [6.278, 12.711, 8.277], [1.221, 5.804, 11.85], [11.619, 7.465, 4.825], [6.577, 4.545, 0.871], [8.527, 5.948, 0.252], [6.782, 13.456, 5.992], [1.257, 0.94, 3.22], [1.53, 7.548, 10.103], [8.293, 11.637, 9.332]], "S": [[4.894, 10.956, 7.956], [8.391, 1.182, 9.74], [4.272, 8.097, 5.319], [7.545, 4.163, 10.762], [7.814, 11.236, 11.554], [13.472, 2.55, 8.156], [8.542, 7.74, 1.656], [10.663, 9.448, 4.497]], "Sb": [[0.48, 10.912, 12.071], [5.816, 7.219, 8.749], [13.544, 6.952, 0.027], [1.96, 4.814, 1.651], [5.78, 10.236, 5.662], [2.139, 0.694, 13.58], [12.461, 9.824, 7.975], [12.726, 11.266, 3.782], [7.481, 2.692, 2.64], [3.442, 5.75, 13.229], [1.202, 9.391, 4.285], [10.89, 4.792, 0.413], [4.78, 0.638, 9.656], [5.303, 3.135, 8.187], [8.785, 11.912, 1.82], [5.068, 3.34, 12.819], [4.993, 5.812, 2.627], [11.116, 9.969, 1.819], [10.466, 13.543, 3.568], [2.813, 12.561, 5.681], [5.927, 0.271, 2.167], [11.334, 5.214, 11.155], [11.283, 3.648, 5.403], [3.887, 2.317, 1.437], [0.024, 3.437, 11.46], [10.085, 5.652, 3.709], [9.514, 2.314, 0.039], [9.042, 13.131, 12.925]], "Se": [[11.811, 0.317, 10.758], [13.045, 2.49, 2.343], [5.611, 9.516, 2.566], [7.993, 1.66, 6.357], [10.119, 3.726, 7.749], [1.029, 9.302, 0.32], [3.085, 9.267, 11.024], [9.083, 9.515, 8.521], [0.981, 12.752, 9.033], [13.674, 5.796, 7.72], [4.67, 11.313, 0.028], [6.648, 0.418, 12.944], [0.597, 12.568, 2.017], [8.18, 11.744, 5.268], [2.96, 4.011, 8.939], [11.197, 13.523, 7.26], [7.062, 5.131, 6.106], [9.986, 8.997, 12.266], [2.212, 3.337, 5.39], [1.168, 9.426, 6.988], [2.408, 2.019, 11.391], [0.0, 7.193, 3.863], [0.511, 0.029, 5.358], [11.911, 11.407, 13.228], [6.194, 8.069, 12.585]]}}, "structure_relaxed_by_dft": {"cubic_cell_side_angstrom": 13.833, "positions_angstrom": {"Ge": [[9.306, 1.776, 4.459], [13.033, 13.452, 0.146], [1.977, 7.109, 7.577], [0.599, 2.839, 0.015], [12.012, 7.716, 11.843], [4.538, 2.767, 5.826], [10.448, 5.894, 8.822], [8.144, 6.269, 9.824], [8.384, 7.251, 5.461], [11.466, 0.876, 1.598], [9.93, 13.44, 9.374], [6.758, 7.71, 3.52], [4.818, 0.52, 4.851], [12.942, 0.356, 8.633], [5.45, 9.794, 10.215], [5.533, 12.246, 11.833], [1.739, 2.403, 7.508], [7.191, 9.619, 0.663], [3.582, 9.228, 13.4], [4.636, 6.135, 6.674], [13.337, 9.05, 10.261], [9.564, 2.951, 10.277], [2.77, 0.173, 7.978], [11.88, 7.222, 7.269], [7.334, 8.681, 7.238], [8.392, 7.285, 12.065], [6.17, 4.045, 4.457], [6.256, 12.842, 8.484], [1.38, 6.003, 11.797], [11.627, 7.228, 4.747], [6.552, 4.65, 0.976], [8.521, 6.025, 0.344], [6.765, 13.497, 6.145], [1.348, 0.93, 3.123], [1.596, 7.729, 9.997], [8.267, 11.609, 9.508]], "S": [[4.688, 11.125, 8.222], [8.316, 1.125, 9.668], [4.579, 8.039, 5.357], [7.643, 4.216, 10.6], [7.899, 11.195, 11.768], [13.385, 2.436, 7.986], [8.475, 7.833, 1.778], [10.796, 9.301, 4.446]], "Sb": [[0.263, 11.065, 11.897], [5.794, 7.31, 8.96], [13.769, 7.146, 13.765], [2.202, 4.369, 1.536], [5.677, 10.297, 5.961], [1.858, 0.452, 13.248], [12.391, 9.799, 7.829], [12.917, 11.171, 3.789], [7.673, 2.673, 2.496], [3.541, 5.822, 13.304], [1.166, 9.143, 4.152], [10.908, 4.94, 0.859], [4.596, 0.648, 9.897], [5.108, 3.25, 8.486], [8.906, 11.775, 1.87], [5.258, 3.54, 12.739], [5.047, 5.82, 2.835], [11.248, 9.841, 1.86], [10.491, 13.382, 3.707], [2.864, 12.679, 5.66], [5.868, 0.404, 2.346], [11.232, 5.257, 11.454], [11.3, 3.403, 5.215], [3.878, 2.048, 0.954], [13.793, 3.796, 11.254], [9.962, 5.422, 3.719], [9.728, 2.393, 0.262], [9.005, 13.103, 13.003]], "Se": [[11.792, 0.276, 10.743], [13.187, 2.467, 2.309], [5.654, 9.629, 2.574], [7.987, 1.713, 6.426], [10.278, 3.757, 7.79], [1.023, 9.571, 0.13], [3.043, 9.59, 10.899], [9.138, 9.56, 8.64], [0.935, 12.713, 8.878], [13.724, 5.817, 7.841], [4.366, 11.548, 0.043], [6.669, 0.39, 12.945], [0.667, 12.544, 1.975], [8.199, 11.831, 5.334], [2.726, 4.116, 8.946], [11.119, 13.431, 7.282], [7.139, 5.3, 6.287], [10.072, 9.002, 12.356], [2.234, 3.403, 5.393], [1.079, 9.383, 6.809], [2.242, 1.933, 11.189], [0.004, 6.874, 3.87], [0.568, 0.075, 5.282], [11.849, 11.452, 13.249], [6.195, 8.062, 12.698]]}}, "structure_as_vasp_had_left_it": {"cubic_cell_side_angstrom": 13.845, "positions_angstrom": {"Ge": [[9.322, 1.783, 4.472], [13.067, 13.466, 0.194], [1.965, 7.134, 7.574], [0.615, 2.864, 0.053], [12.007, 7.735, 11.848], [4.544, 2.74, 5.795], [10.452, 5.901, 8.82], [8.152, 6.266, 9.831], [8.392, 7.253, 5.443], [11.499, 0.876, 1.658], [9.942, 13.47, 9.353], [6.894, 7.688, 3.403], [4.825, 0.484, 4.834], [12.962, 0.377, 8.644], [5.537, 9.629, 10.407], [5.603, 12.271, 11.786], [1.753, 2.42, 7.522], [6.907, 9.893, 0.592], [3.545, 9.113, 13.47], [4.571, 6.18, 6.671], [13.351, 9.072, 10.28], [9.569, 2.968, 10.267], [2.772, 0.182, 7.978], [11.885, 7.241, 7.277], [7.346, 8.708, 7.204], [8.415, 7.282, 12.076], [6.177, 4.045, 4.449], [6.228, 12.796, 8.441], [1.348, 5.981, 11.79], [11.635, 7.238, 4.753], [6.54, 4.633, 0.962], [8.505, 6.032, 0.354], [6.794, 13.493, 6.122], [1.363, 0.953, 3.185], [1.588, 7.723, 10.008], [8.277, 11.64, 9.463]], "S": [[4.666, 11.104, 8.21], [8.323, 1.136, 9.668], [4.478, 8.12, 5.406], [7.637, 4.219, 10.625], [7.913, 11.241, 11.74], [13.408, 2.467, 8.01], [8.5, 7.873, 1.721], [10.789, 9.313, 4.445]], "Sb": [[0.287, 11.079, 11.928], [5.829, 7.306, 8.927], [13.759, 7.128, 13.774], [2.194, 4.45, 1.562], [5.616, 10.3, 5.978], [1.845, 0.444, 13.272], [12.387, 9.827, 7.848], [12.92, 11.192, 3.788], [7.697, 2.671, 2.497], [3.53, 5.804, 13.273], [1.168, 9.17, 4.163], [10.908, 4.949, 0.845], [4.635, 0.647, 9.855], [5.155, 3.23, 8.439], [8.894, 11.799, 1.853], [5.222, 3.491, 12.754], [5.075, 5.84, 2.833], [11.233, 9.844, 1.867], [10.448, 13.35, 3.761], [2.864, 12.662, 5.684], [5.886, 0.402, 2.331], [11.227, 5.267, 11.452], [11.344, 3.4, 5.204], [3.839, 2.065, 1.025], [13.786, 3.75, 11.276], [9.98, 5.423, 3.715], [9.769, 2.376, 0.267], [9.051, 13.139, 13.013]], "Se": [[11.796, 0.276, 10.748], [13.207, 2.489, 2.384], [5.598, 9.567, 2.619], [7.977, 1.728, 6.428], [10.275, 3.771, 7.777], [1.007, 9.571, 0.154], [3.083, 9.538, 10.971], [9.141, 9.567, 8.646], [0.943, 12.745, 8.912], [13.73, 5.836, 7.863], [4.622, 11.396, 0.076], [6.713, 0.41, 12.945], [0.7, 12.553, 2.002], [8.31, 11.882, 5.349], [2.778, 4.117, 8.948], [11.15, 13.468, 7.271], [7.102, 5.327, 6.283], [10.072, 9.02, 12.387], [2.236, 3.405, 5.389], [1.061, 9.413, 6.823], [2.232, 1.954, 11.233], [0.007, 6.896, 3.877], [0.562, 0.061, 5.32], [11.881, 11.48, 13.269], [6.181, 8.083, 12.627]]}}, "notes_on_the_results": {"why_null": "Values of youngs_modulus_gpa, bulk_modulus_gpa and shear_modulus_gpa that aren't known to be sound are left out."}, "run_times": ["melt and quench on a learned NEP in LAMMPS, and an anneal on PET-MAD-S 1.6, 6 runs (97 to 103 atoms): 1,016 to 1,079 s each on 4 vCPUs (AMD EPYC).", "r²SCAN+rVV10 relaxation in our DFT code, 6 runs (97 to 103 atoms): 100 to 353 s each on 8 vCPUs (AMD EPYC).", "r²SCAN optical spectrum and HSE06 levels in our DFT code, 6 runs (97 to 103 atoms): 82 to 325 s each on 16 vCPUs (AMD EPYC, Intel Xeon)."]}